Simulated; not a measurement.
{"formula": "CaAg3Sn3", "space_group": "R-3", "property": "relaxed structure and formation energy", "method": {"name": "r²SCAN", "program": "dft", "known_error": "On alloys and other crystals with few anions or none in our tests, it missed measured formation enthalpies by 0.05 eV per atom and volumes by 1.5% on average. Its competing phases and elements may have used any of our builds. Put on one zero, their energies agreed within 0.13 meV per atom in nine of ten, but about one magnetic run in fifty ended in another state."}, "notes": ["The values with spin–orbit coupling rest on a further run, with no atom moved. All the others leave it out.", "The hull is built from a list of measured and predicted phases of these elements, in the same method. Most of those were relaxed by a learned potential and then loosely by DFT, which in a few left the potential's cell as it was.", "In our tests the cohesive energies of 22 transition metals missed by 0.4 eV per atom on average, and a compound carries its elements' errors in proportion.", "The states at the Fermi level are averaged over about 0.1 eV.", "The formation energy is relative to fcc Ca, fcc Ag and grey Sn.", "Our list of phases has no other structure of this formula, so none was compared.", "r²SCAN puts grey tin, the reference for Sn, about 0.1 eV per atom too far below white tin, the metal (against the real difference in Mehl et al., arXiv:2010.07168). So a metal's formation energy can be about 0.1 eV too high for each Sn atom, as our fit to measured intermetallics also finds, with a wide scatter. That changes its energy above the hull only where elemental Sn is a competing phase."], "structure": {"cell": {"a": 9.002, "c": 14.132}, "sites": [["Ca", "6c", 0, 0, 0.2341], ["Ag", "18f", 0.0566, 0.221, 0.4164], ["Sn", "18f", 0.0193, 0.7586, 0.0688]], "relaxed_in": "r²SCAN", "before_relaxation": {"source": "a calculated one from the Alexandria database", "space_group": "R-3", "cell": {"a": 8.98, "c": 14.352}, "sites": [["Ca", "6c", 0, 0, 0.2383], ["Ag", "18f", 0.0554, 0.2244, 0.4168], ["Sn", "18f", 0.0087, 0.7565, 0.0722]]}}, "values": {"formation_energy_eV_per_atom": -0.14, "energy_above_hull_meV_per_atom": 102, "cohesive_energy_eV_per_atom": 3.07, "band_gap_eV": 0.0, "states_at_fermi_level_per_eV_per_atom": 0.22, "unenhanced_sommerfeld_coefficient_mJ_per_K2_per_mol_of_atoms": 0.51, "density_g_per_cm3": 7.23, "volume_Å3_per_atom": 23.61, "magnetic_order": "none", "formation_energy_with_spin_orbit_eV_per_atom": -0.139, "band_gap_with_spin_orbit_eV": 0.0, "states_at_fermi_level_with_spin_orbit_per_eV_per_atom": 0.21, "dimensions_of_bonding": 3, "is_polar": false, "nearest_neighbours_Å": {"Ag–Sn": 2.83, "Ca–Ag": 3.14}, "neighbours": {"Ca": "6 Ag (3 at 3.14 and 3 at 3.52 Å) and 6 Sn (3 at 3.25 and 3 at 3.57 Å) [3 more Sn at 4.08 Å]", "Ag": "4 Sn at 2.83 to 2.99 Å, 5 Ag (2 at 2.96, 1 at 3.09 and 2 at 3.10 Å) and 2 Ca at 3.14 and 3.52 Å", "Sn": "4 Ag at 2.83 to 2.99 Å, 2 Sn at 2.98 Å and 2 Ca at 3.25 and 3.57 Å [1 more Ca at 4.08 Å]"}, "lowest_mixture_of_other_formulas": [{"formula": "CaAgSn", "space_group": "P-6m2", "share_of_atoms": 0.429, "formation_energy_eV_per_atom": -0.564, "structure_is_by_analogy": true}, {"formula": "Ag", "share_of_atoms": 0.286}, {"formula": "Sn", "share_of_atoms": 0.286}], "energy_above_that_mixture_meV_per_atom": 102}, "notes_on_the_results": {"notes": ["DFT reaches this structure both by itself and after a learned potential has taken the relaxation's first steps. No distortion of lower symmetry was looked for, except any that an order of spins or orbitals brings, so the crystal may be unstable against one.", "No lower state came from starting with parallel spins.", "It has no gap, as the valence and conduction bands overlap, by at least 0.57 eV.", "With spin–orbit coupling it has no gap, as the valence and conduction bands overlap by at least 0.50 eV. Without it there is none, as they overlap by at least 0.57 eV. The two overlaps come from different k-points, so a change in them needn't all be the coupling's."]}, "run_times": {"relaxation_and_ground_state": ["The learned potential PET-MAD, first guess at the structure, which DFT may not use (14 atoms): 17 s on 4 vCPUs (AMD EPYC).", "r²SCAN single point, 3 runs (14 atoms): from 13 s (108 k-points, light settings) to 19 s (32 k-points, spin-polarised) on 4 vCPUs (Intel Xeon), summing to 51 s.", "r²SCAN single point, 3 runs (14 atoms): from 5 s (108 k-points, spin-polarised, light settings) to 18 s (7×7×7 k-mesh) on 16 vCPUs, summing to 33 s.", "r²SCAN relaxation, 3 runs (14 atoms): from 4 s (50 k-points, 4 steps) to 34 s (7×7×7 k-mesh, 5 steps) on 16 vCPUs, summing to 45 s.", "r²SCAN single point with band energies, 3 runs (14 atoms, 162 k-points): from 6 s (bands at 29 k-points) to 51 s (bands at 134 k-points) on 16 vCPUs, summing to 67 s.", "r²SCAN single point with density of states (14 atoms, 4×4×4 k-mesh, 8×8×8 k-mesh for the density of states): 6 s on 16 vCPUs (AMD EPYC).", "r²SCAN+SOC single point with density of states (14 atoms, 4×4×4 k-mesh, 8×8×8 k-mesh for the density of states): 25 s on 16 vCPUs (AMD EPYC).", "r²SCAN+SOC single point with band energies (14 atoms, 4×4×4 k-mesh, bands at 11 k-points): 10 s on 16 vCPUs (AMD EPYC).", "Together these used 54 vCPU-minutes."]}}